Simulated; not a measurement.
{"formula": "Y2GaSi", "space_group": "Amm2", "property": "relaxed structure and formation energy", "method": {"name": "r²SCAN", "program": "dft", "known_error": "On alloys and other crystals with few anions or none in our tests, it missed measured formation enthalpies by 0.05 eV per atom and volumes by 1.5% on average. Its competing phases and elements may have used one too. Put on one zero, their energies agreed within 0.13 meV per atom in nine of ten, but about one magnetic run in fifty ended in another state."}, "notes": ["A learned potential took the relaxation's first steps, and DFT finished it. No distortion of lower symmetry was looked for, except any that an order of spins or orbitals brings, so the crystal may be unstable against one.", "The hull is built from a list of measured and predicted phases of these elements, in the same method. Most of those were relaxed by a learned potential and then loosely by DFT, which in a few left the potential's cell as it was.", "In our tests the cohesive energies of 22 transition metals missed by 0.4 eV per atom on average, and a compound carries its elements' errors in proportion.", "The states at the Fermi level are averaged over about 0.1 eV.", "A label such as Y1 counts that element's sites, in the structure's order.", "The formation energy is relative to hcp Y (ferromagnetic in r²SCAN, unlike the real metal; the moments lower that metal by about 40 meV per Y atom), α-Ga and diamond Si."], "caution": "Some of these results are doubtful; see the notes after them.", "values": {"formation_energy_eV_per_atom": -0.86, "energy_above_hull_meV_per_atom": 0, "cohesive_energy_eV_per_atom": 4.8, "band_gap_eV": 0.0, "states_at_fermi_level_per_eV_per_atom": 0.33, "unenhanced_sommerfeld_coefficient_mJ_per_K2_per_mol_of_atoms": 0.78, "density_g_per_cm3": 5.02, "volume_Å3_per_atom": 22.78, "magnetic_order": "antiferromagnetic", "kind_of_order_is_decided_in_this_method": true, "net_moment_μB_per_formula_unit": 0.0, "dimensions_of_bonding": 3, "is_polar": true, "nearest_neighbours_Å": {"Ga–Si": 2.53, "Y–Ga": 3.01, "Y–Si": 3.01}, "neighbours": {"Y1": "4 Si at 3.01 Å, 3 Ga (1 at 3.07 and 2 at 3.15 Å) and 6 Y (2 at 3.62 and 4 at 3.74 Å)", "Y2": "4 Ga at 3.01 Å, 3 Si (1 at 3.06 and 2 at 3.16 Å) and 6 Y (2 at 3.62 and 4 at 3.74 Å)", "Ga": "2 Si at 2.53 Å (102° apart) and 7 Y (4 at 3.01, 1 at 3.07 and 2 at 3.15 Å)", "Si": "2 Ga at 2.53 Å (102° apart) and 7 Y (4 at 3.01, 1 at 3.06 and 2 at 3.16 Å)"}, "shortest_distances_of_other_pairs_Å": {"Ga–Ga": 3.94, "Si–Si": 3.94}, "lowest_mixture_of_other_formulas": [{"formula": "Y4Ga3Si", "space_group": "Pmm2", "share_of_atoms": 0.5, "formation_energy_eV_per_atom": -0.809, "structure_is_from": "Alexandria"}, {"formula": "Y4GaSi3", "space_group": "Pmm2", "share_of_atoms": 0.5, "formation_energy_eV_per_atom": -0.874, "structure_is_by_analogy": true}], "energy_above_that_mixture_meV_per_atom": -19}, "structure": {"cell": {"a": 3.945, "b": 4.298, "c": 10.751}, "sites": [["Y", "2a", 0, 0, 0], ["Y", "2b", 0.5, 0, 0.2826], ["Ga", "2a", 0, 0, 0.7148], ["Si", "2b", 0.5, 0, 0.5674]], "relaxed_in": "r²SCAN", "before_relaxation": {"source": "a calculated one from the Open Quantum Materials Database", "space_group": "Amm2", "cell": {"a": 3.956, "b": 4.308, "c": 10.72}, "sites": [["Y", "2a", 0, 0, 0], ["Y", "2b", 0.5, 0, 0.2804], ["Ga", "2a", 0, 0, 0.7157], ["Si", "2b", 0.5, 0, 0.5638]]}}, "notes_on_the_results": {"notes": ["Another structure of this formula, one from OQMD in space group P2_1/m, lies 2 meV per atom above the crystal, which counts as a tie, and has nearly the same volume.", "Only some starts reach its moments, and DFT often gives such a metal moments that the real one lacks, so this one's may not be real."]}, "run_times": {"relaxation_and_ground_state": ["The learned potential PET-MAD, first guess at the structure, which DFT may not use (4 atoms): 11 s on 4 vCPUs (AMD EPYC).", "r²SCAN single point, 9 runs: from 8 s (4 atoms, 420 k-points, light settings) to 25 s (8 atoms, 210 k-points, spin-polarised, light settings) on 4 vCPUs (AMD EPYC), summing to 2.6 min.", "r²SCAN single point, 3 runs (8 atoms, spin-polarised): from 12 s (256 k-points, light settings) to 29 s (1,152 k-points) on 16 vCPUs (AMD EPYC), summing to 55 s.", "r²SCAN relaxation (4 atoms, 400 k-points, 5 steps): 17 s on 4 vCPUs (AMD EPYC).", "r²SCAN relaxation, 4 runs: from 15 s (4 atoms, 400 k-points, spin-polarised, 5 steps) to 59 s (4 atoms, 2,304 k-points, spin-polarised, 6 steps) on 16 vCPUs (AMD EPYC), summing to 1.9 min.", "r²SCAN single point with band energies (8 atoms, 1,152 k-points, bands at 240 k-points, spin-polarised): 36 s on 16 vCPUs (AMD EPYC).", "Together these used 67 vCPU-minutes."]}}